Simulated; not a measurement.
{"formula": "CuSbF7", "space_group": "Imma", "property": "a calculation that gave no result", "of": {"calculation": "magnetocrystalline anisotropy", "settings": {"functional": "r2SCAN", "self-consistent": false}}, "method": {"name": "magnetocrystalline anisotropy, for the crystal as relaxed in r²SCAN+U (U = 3 eV on Cu)", "program": "dft"}, "notes": ["The remaining notes are on the crystal's structure and ground state.", "In our tests on five chlorides and bromides, the gap in r²SCAN with a U was up to 1.5 eV too narrow. We have tested no fluoride, whose gap may be several eV too narrow.", "r²SCAN+U can choose the wrong magnetic order, or give one to a crystal that really has none."], "structure": {"cell": {"a": 7.037, "b": 11.252, "c": 7.114}, "sites": [["Cu", "4c", 0.25, 0.25, 0.25], ["Sb", "4a", 0, 0, 0], ["F", "4e", 0, 0.25, 0.3304], ["F", "8h", 0, 0.0378, 0.7452], ["F", "16j", 0.191, 0.1181, 0.0447]], "relaxed_in": "r²SCAN+U (U = 3 eV on Cu)", "starting_structure": "a guess, made by putting other elements into another crystal's structure, and relaxing or resizing it with learned potentials"}, "ground_state": {"method": "r²SCAN+U", "program": "dft", "energy_above_hull_meV_per_atom": 0, "magnetic_order": "antiferromagnetic"}, "notes_on_the_results": {"notes": ["The anisotropy is not settled, since the spins' response to spin–orbit coupling could not be solved in second variation. Self-consistent runs, which don't need that response, weren't made."]}, "run_times": {"this_calculation": ["r²SCAN single point with force-theorem magnetic anisotropy, stopped by an error (18 atoms, 32 k-points, spin-polarised): 30 s on 16 vCPUs (AMD EPYC).", "r²SCAN single point (18 atoms, 32 k-points, spin-polarised): 52 s on 4 vCPUs (AMD EPYC).", "pymatgen, Ewald sums of magnetic dipoles: 1 s on 4 vCPUs (AMD EPYC).", "Together these used 12 vCPU-minutes."]}}